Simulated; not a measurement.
{"formula": "ZnGa2TeSe3", "space_group": "P1", "property": "effective masses", "method": {"name": "r²SCAN+rVV10 without spin–orbit coupling or phonons, as the bare bands' conductivity masses, averaged over each edge's carriers at 300 K", "program": "The DFT code and BoltzTraP2 26.3.1", "known_error": "In our tests against HSE06 with spin–orbit coupling, r²SCAN's mean masses were 8% off for the electrons of 12 semiconductors and 13% off for the holes of nine, which were mostly too light."}, "notes": ["A carrier's mass is the harmonic mean over directions.", "The distance to the next band is the least at one k-point, among the states within 0.1 eV of the edge.", "Spin–orbit coupling on its heavy atoms can change the masses markedly.", "The remaining notes are on the crystal's structure and ground state.", "The gap in r²SCAN+rVV10 is typically 20 to 30% too narrow, by our tests.", "With spin–orbit coupling a gap in r²SCAN+rVV10 is usually too narrow, so it needn't be nearer the real one than the gap without."], "structure": {"cell": {"a": 5.637, "b": 5.667, "c": 6.764, "alpha": 113.46, "beta": 113.7, "gamma": 91.03}, "sites": [["Zn", "1a", 0, 0, 0], ["Ga", "1a", 0.5183, 0.486, 0.0026], ["Ga", "1a", 0.7764, 0.2599, 0.5149], ["Te", "1a", 0.3804, 0.8599, 0.284], ["Se", "1a", 0.1441, 0.1124, 0.7433], ["Se", "1a", 0.6214, 0.6186, 0.7418], ["Se", "1a", 0.9036, 0.3896, 0.2647]], "relaxed_in": "r²SCAN+rVV10", "starting_structure": "a calculated one from the Open Quantum Materials Database"}, "values": {"electron_mass_mₑ": 0.18, "electron_masses_by_direction_mₑ": {"at 9° from [11−1]": 0.15, "at 4° from [1−10]": 0.18, "at 17° from the normal to the ab plane": 0.23}, "electron_density_of_states_mass_mₑ": 0.18, "effective_density_of_conduction_states_at_300_K_per_cm3": 1.9e+18, "conduction_bottom_at": "Γ", "distance_to_the_next_conduction_band_eV": 0.58, "hole_mass_mₑ": 0.47, "hole_masses_by_direction_mₑ": {"at 3° from [11−1]": 0.19, "at 8° from [111]": 1.4, "at 3° from [1−10]": 3.3}, "hole_density_of_states_mass_mₑ": 0.94, "effective_density_of_valence_states_at_300_K_per_cm3": 2.3e+19, "valence_top_at": "Γ", "distance_to_the_next_valence_band_eV": 0.15}, "ground_state": {"method": "r²SCAN+rVV10", "program": "dft", "energy_above_hull_meV_per_atom": 13, "magnetic_order": "none"}, "run_times": {"this_property": ["r²SCAN+rVV10 single point with band energies, 5 runs (7 atoms, 4×4×4 k-mesh): from 13 s (bands at 170 k-points) to 19 s (bands at 320 k-points) on 16 vCPUs (AMD EPYC), summing to 76 s.", "BoltzTraP2, band interpolation and Boltzmann transport (7 atoms, 4 bands, 697 irreducible k-points): 18 s on 4 vCPUs (Intel Xeon).", "Together these used 21 vCPU-minutes."]}}